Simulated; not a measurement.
{"formula": "RbTiSnCl6", "space_group": "C2", "property": "refractive index and optical absorption", "method": {"name": "r²SCAN+U+rVV10 by independent particles, moved to HSE06's gap, without excitons, local fields, phonons or spin–orbit coupling", "program": "dft", "known_error": "We have no test on magnets, and in our tests on 54 other crystals with direct gaps over 1.2 eV, it missed the refractive index measured below the gap by 3% on average."}, "notes": ["In a magnet one shift for all transitions is crude, and those within an ion's own shell, which colour many such crystals, are missing.", "The onsets share the error of HSE06's gap. In our tests on 44 magnetic insulators of 3d metals, HSE06 missed the measured gap, mostly an edge of absorption, by 0.7 eV on average, and was usually too wide.", "Coordinates of k are in the reciprocal axes of the conventional cell.", "The remaining notes are on the crystal's structure and ground state.", "In our tests on five chlorides and bromides, the gap in r²SCAN with a U was up to 1.5 eV too narrow.", "r²SCAN+U+rVV10 can choose the wrong magnetic order, or give one to a crystal that really has none.", "A U can give moments to a compound with one d electron that really has none, as it does the metal SrVO₃, and VO₂, whose ions really pair.", "With a U, an order of the d orbitals can distort a crystal far more than it really does."], "caution": "Some of these results are doubtful; see the notes after them.", "values": {"refractive_index_at_long_wavelengths": 1.84, "electronic_permittivity": 3.38, "refractive_index_at_589_nm": 1.91, "refractive_index_at_589_nm_by_polarisation": {"nearly perpendicular to the ab plane": 1.83, "along b": 1.86, "at 8° from a": 2.02}, "birefringence_at_long_wavelengths": 0.14, "birefringence_at_589_nm": 0.194, "abbe_number": 13, "onset_of_direct_absorption_at_1_per_μm_eV": 2.77, "onset_above_band_gap_eV": 0.05, "onset_of_direct_absorption_at_10_per_μm_eV": 3.48, "direct_absorption_at_589_nm_per_μm": 0, "efficiency_of_an_ideal_solar_cell_0.5_μm_thick_by_direct_absorption_percent": 4.7}, "structure": {"cell": {"a": 7.476, "b": 11.04, "c": 6.639, "beta": 92.71}, "sites": [["Rb", "2a", 0, 0, 0], ["Ti", "2b", 0, 0.3364, 0.5], ["Sn", "2b", 0, 0.6895, 0.5], ["Cl", "4c", 0.1457, 0.5022, 0.7008], ["Cl", "4c", 0.1793, 0.1888, 0.703], ["Cl", "4c", 0.2228, 0.3307, 0.2539]], "relaxed_in": "r²SCAN+U+rVV10 (U = 1.4 eV on Ti)", "starting_structure": "a calculated one from the Alexandria database"}, "ground_state": {"method": "r²SCAN+U+rVV10", "program": "dft", "energy_above_hull_meV_per_atom": 49, "magnetic_order": "ferromagnetic", "kind_of_order_is_decided_in_this_method": false}, "notes_on_the_results": {"notes": ["Every transition is moved up by 0.95 eV, which makes the least direct gap 2.77 eV, as in HSE06. The band gap in HSE06 is 2.72 eV, and without phonons nothing is absorbed between the two.", "The transition across r²SCAN+U+rVV10's least direct gap, at a point near k = (0.67, 0, 0), is weak: its Kane energy 2|p|²/m is 0.04 eV, as a mean over polarisations. The first transition at that point whose mean Kane energy is 1 eV or more lies 2.42 eV higher.", "Some polarisation reaches 1 per μm at 2.77 eV, but from 3.06 to 3.39 eV none does, and only at 3.80 eV do they all. The first polarisation lies at 3° from a and the last perpendicular to the ab plane, 88° apart. In between, the strongest absorption falls back to 0.00 per μm, at 3.24 eV.", "Up to 10 eV, the mean ε₂, smoothed by 0.1 eV, has 5 peaks, of which the lowest in energy and the most prominent are 1.0 at 3.6 eV, 3.0 at 5.8 eV, 4.5 at 6.5 eV and 4.3 at 7.8 eV.", "Sunlight (AM1.5G) offers 3.8 mA/cm² above the band gap of 2.72 eV, of which a film 500 nm thick on a mirror, with no reflection at its front, absorbs 2.1 by direct transitions. With only the radiative loss of a perfect absorber with that gap, a film's efficiency would be 4.7%.", "A weaker band lies below the main absorption, and the onset at 1 per μm may be either's.", "The remaining notes are on the crystal's structure and ground state.", "The crystal's relaxation moved far from the starting structure.", "The crystal's relaxation began in space group P312 with 9 atoms in the primitive cell, and didn't keep that symmetry.", "The magnetic order is undecided, since the lowest states are too close to rank with confidence."]}, "run_times": {"this_property": ["HSE06 single point with band energies (9 atoms, 30 k-points, bands at 6 k-points, spin-polarised): 27 s on 16 vCPUs (AMD EPYC).", "r²SCAN+U+rVV10 single point with independent-particle optics (9 atoms, 192 k-points, 96-point k-mesh for the optics, 93 bands, k·p interpolation between the k-points, spin-polarised): 33 s on 16 vCPUs (AMD EPYC).", "r²SCAN+U+rVV10 single point with independent-particle optics (9 atoms, 192 k-points, 1 k-point for the optics, 23 empty bands, spin-polarised): 36 s on 16 vCPUs (AMD EPYC).", "Together these used 26 vCPU-minutes."]}}